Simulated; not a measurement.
{"reaction": "HfCl(NMe2)3 → Hf(NMe2)3 + Cl", "what": "Loss of Cl from chlorotris(dimethylamido)hafnium as a radical, in the gas", "ligands": {"NMe2": "dimethylamido"}, "about": "Each species is calculated as one uncharged molecule in vacuum, in its lowest form found, whatever its form in a real solid, liquid or vapour. Molecules are chosen to fill series, and some have never been made.", "series": ["Loss of Cl from MCl(NMe2)3 as a radical, in the gas", "Loss of X from Hf(NMe2)3X as a radical, in the gas", "Loss of Cl from HfClZ3 as a radical, in the gas", "Loss of Cl from HfClₙ(NMe2)₄₋ₙ as a radical, in the gas"], "method": {"program": "The DFT code, in Gaussian basis sets, with all electrons and scalar relativity (X2C).", "structures": "Shapes, conformers and spins were searched with the learned potential OrbMol-v2. The lowest few of each spin were then relaxed in PBE0-D3(BJ), which also gave the harmonic vibrations. That used x2c-TZVPPall on C and H, and the energies' basis on other atoms.", "energies": "Single points on those structures, each with a search for lower electronic states, in x2c-TZVPPall (quadruple zeta from K on) with added diffuse functions, and with no counterpoise correction. Open shells are unrestricted, and so is a singlet where that lowers it. Each species has the spin that is lowest in ωB97M-V, which is the main method. ωB97M(2) is a double hybrid. Its second-order term can fail badly for a partly filled d shell, above all in the first row.", "CCSD(T)": "On restricted Hartree–Fock orbitals, in x2c-TZVPPall, plus MP2's change on going to x2c-QZVPPall with added diffuse functions. Hf to Hg instead have cc-pwCVTZ-PP and cc-pwCVQZ-PP, with core potentials. The valence is correlated, with any shells just under it, and the rest is frozen. It isn't extrapolated to a complete basis.", "thermal_terms": "An ideal gas at 1 bar, of rigid rotors with PBE0-D3(BJ)'s unscaled harmonic vibrations. The entropy of modes under about 100 cm⁻¹ is damped by Grimme's formula. Only one conformer counts, so entropies and free energies of floppy molecules are rough. All the methods share these terms, and the spin–orbit shift.", "charges_and_bond_orders": "Intrinsic charges and spin populations come from the DFT code's own form of intrinsic atomic orbitals, and bond orders are Wiberg–Mayer indices in similar orbitals.", "spin_orbit_coupling": "Its shift is that of self-consistent two-component PBE0, in a triple-zeta basis with spin–orbit core potentials on heavy atoms. A light degenerate radical has its first-order lowering instead, and a free F, Cl or Br atom has its hydride's shift plus that lowering (an atom's from the DFT code's built-in PBE atom)."}, "check_against_measurements": "This reaction counts as unchecked, as the check had too few cases like it. On 30 measured transition metals' bond enthalpies (nearly all to F, Cl or methyl, and none of them to Zr or Hf), ωB97M-V is off by a mean of 18 kJ/mol (4.8%), and passes the marks that were set beforehand.", "check_of_the_search": "Of 139 random reactions that were searched again, with 2.5 times the effort and other random starts, 0 of 263 species and 2 of 32 saddles came out over 4 kJ/mol lower. The largest fall in a barrier was 41 kJ/mol (13%). The reaction enthalpies moved by a mean of 0.1 kJ/mol (0.04%). That leaves out 1 whose repeat hadn't ended.", "products_less_reactants": {"enthalpy_at_298_K_kJ_per_mol": {"ωB97M-V": 551.8, "PBE0-D3(BJ)": 538.2, "r²SCAN-D4": 541.9, "ωB97M(2)": 548.3, "CCSD(T)": 543.3}, "agreement": "The 5 values agree on its sign. They span 14 kJ/mol, or 2% of ωB97M-V's.", "its_parts_kJ_per_mol": {"ωB97M-V electronic energy": 558.2, "spin–orbit shift": -3.7, "PBE0-D3(BJ) zero-point energy": -4.5, "heating to 298 K": 1.8}, "PBE0-D3(BJ)_entropy_at_298_K_J_per_mol_K": 138, "ωB97M-V_Gibbs_energy_at_1_bar_kJ_per_mol": {"298 K": 511, "500 K": 482, "700 K": 452}, "D3(BJ)_dispersion's_part_of_PBE0's_value_kJ_per_mol": 11.7}, "the_broken_bond_in_PBE0-D3(BJ)": {"ligand": "Cl", "distances_Å": {"Hf–Cl": 2.39}, "bond_order": 0.83, "relaxed_force_constant_N_per_m": 194, "ligand's_intrinsic_charge_e": -0.47, "ligand's_Bader_charge_e": -0.72, "electronic_energy_to_part_the_unrelaxed_fragments_kJ_per_mol": 556, "their_relaxation_afterwards_kJ_per_mol": {"the rest": -12, "the ligand": 0}}, "ceilings_on_the_rate": {"method": "A rough ceiling, as no path was searched: the equilibrium constant, times the rate at which the two products would rejoin if every collision of hard spheres 5 Å across did so, and at most kT/h. A barrier to rejoining, a change of spin or the need to line up makes the real rate lower, perhaps by powers of ten. It's the forward rate alone, in the high-pressure limit, so a small molecule at a reactor's pressure can be far slower, and a surface far faster. The rates aren't checked against measurements, and an error of 10 kJ/mol changes one 8-fold at 300 °C. The methods share their entropies, whose error can be tenfold too, and isn't in the spread.", "200 °C": {"log10_of_the_rate_per_s": {"ωB97M-V": -43.8, "PBE0-D3(BJ)": -42.3, "r²SCAN-D4": -42.7, "ωB97M(2)": -43.4, "CCSD(T)": -42.8}, "spread_across_methods_in_powers_of_ten": 1.5, "in_ωB97M-V": {"set_by": "the products' parting", "ΔH_kJ_per_mol": 552, "log10_of_the_prefactor_of_exp(−ΔH/RT)_per_s": 17.1}}, "300 °C": {"log10_of_the_rate_per_s": {"ωB97M-V": -33.1, "PBE0-D3(BJ)": -31.9, "r²SCAN-D4": -32.2, "ωB97M(2)": -32.8, "CCSD(T)": -32.3}, "spread_across_methods_in_powers_of_ten": 1.2, "in_ωB97M-V": {"set_by": "the products' parting", "ΔH_kJ_per_mol": 552, "log10_of_the_prefactor_of_exp(−ΔH/RT)_per_s": 17.1}}, "400 °C": {"log10_of_the_rate_per_s": {"ωB97M-V": -25.6, "PBE0-D3(BJ)": -24.6, "r²SCAN-D4": -24.9, "ωB97M(2)": -25.4, "CCSD(T)": -25.0}, "spread_across_methods_in_powers_of_ten": 1.1, "in_ωB97M-V": {"set_by": "the products' parting", "ΔH_kJ_per_mol": 551, "log10_of_the_prefactor_of_exp(−ΔH/RT)_per_s": 17.1}}}, "species": [{"species": "HfCl(NMe2)3", "name": "chlorotris(dimethylamido)hafnium", "formula": "C6H18ClHfN3", "spin": "singlet", "starts_relaxed": {"by the learned potential": 32, "by DFT, until clearly higher": 1}, "in_PBE0-D3(BJ)": {"bonds_to_the_centre": [{"ligand": "Cl", "count": 1, "distances_Å": {"Hf–Cl": 2.39}, "bond_order": 0.83, "relaxed_force_constant_N_per_m": 194, "ligand's_intrinsic_charge_e": -0.47}, {"ligand": "NMe2", "count": 3, "distances_Å": {"Hf–N": 2.01}, "bond_order": 1.02, "relaxed_force_constant_N_per_m": 327, "ligand's_intrinsic_charge_e": -0.28}], "angles_degrees": {"Cl–Hf–N": [111], "N–Hf–N": [108]}, "centre's_charge_e": {"intrinsic": 1.31, "Bader": 2.42}, "dipole_moment_D": 2.96, "highest_filled_level_eV": -6.4, "orbital_gap_eV": 6.04, "zero_point_energy_kJ_per_mol": 644.0, "entropy_at_298_K_J_per_mol_K": 561, "strongest_harmonic_infrared_bands_[cm⁻¹,km/mol]": [[984, 345], [1298, 156], [2977, 573], [3017, 213], [3052, 142]], "atoms_Å": "Hf 0.000 0.000 0.000; Cl -1.345 1.062 -1.666; C -1.970 -2.082 0.596; N -0.567 -1.905 0.296; C 0.148 -3.152 0.215; H -2.479 -2.686 -0.167; H -2.489 -1.116 0.636; H -2.120 -2.572 1.568; H 0.102 -3.704 1.164; H -0.267 -3.808 -0.562; H 1.199 -2.974 -0.016; C 0.151 2.368 1.715; N -0.134 0.952 1.765; C -0.507 0.503 3.080; H -0.717 2.971 2.016; H 0.992 2.638 2.369; H 0.418 2.681 0.698; H -0.716 -0.568 3.073; H -1.402 1.024 3.448; H 0.296 0.684 3.809; C 3.124 0.481 0.111; N 1.938 -0.021 -0.531; C 2.205 -0.605 -1.826; H 3.859 -0.319 0.278; H 3.617 1.253 -0.495; H 2.878 0.916 1.081; H 2.651 0.120 -2.519; H 2.886 -1.464 -1.752; H 1.280 -0.966 -2.295"}}, {"species": "Hf(NMe2)3", "name": "tris(dimethylamido)hafnium", "formula": "C6H18HfN3", "spin": "doublet", "⟨S²⟩_in_ωB97M-V": 0.752, "starts_relaxed": {"by the learned potential": 32, "by DFT, until clearly higher": 1}, "in_PBE0-D3(BJ)": {"bonds_to_the_centre": [{"ligand": "NMe2", "count": 3, "distances_Å": {"Hf–N": 2.024}, "bond_order": 1.01, "relaxed_force_constant_N_per_m": 302, "ligand's_intrinsic_charge_e": -0.33}], "angles_degrees": {"N–Hf–N": [120]}, "centre's_charge_e": {"intrinsic": 0.98, "Bader": 1.86}, "centre's_intrinsic_spin_population": 1.04, "dipole_moment_D": 0.32, "highest_filled_level_eV": -4.0, "orbital_gap_eV": 3.04, "zero_point_energy_kJ_per_mol": 639.5, "entropy_at_298_K_J_per_mol_K": 534, "strongest_harmonic_infrared_bands_[cm⁻¹,km/mol]": [[984, 354], [1293, 151], [2971, 678], [3010, 225], [3069, 131]], "atoms_Å": "Hf 0.000 0.000 0.000; C 2.575 1.302 -0.858; N 1.780 0.101 -0.957; C 2.414 -0.897 -1.779; H 2.723 1.781 -1.837; H 3.569 1.097 -0.437; H 2.100 2.036 -0.198; H 3.382 -1.215 -1.366; H 2.600 -0.523 -2.796; H 1.783 -1.784 -1.875; C -2.120 1.656 1.350; N -0.992 1.705 0.450; C -0.739 3.041 -0.024; H -1.969 2.306 2.224; H -3.052 1.972 0.860; H -2.275 0.643 1.735; H 0.094 3.054 -0.732; H -1.612 3.456 -0.546; H -0.493 3.728 0.798; C -0.179 -3.003 0.102; N -0.945 -1.782 0.170; C -2.350 -2.036 0.350; H 0.892 -2.793 0.006; H -0.301 -3.609 1.011; H -0.474 -3.627 -0.754; H -2.553 -2.567 1.292; H -2.920 -1.104 0.363; H -2.756 -2.652 -0.465"}}, {"species": "Cl", "name": "chlorine atom", "formula": "Cl", "smiles": "[Cl]", "spin": "doublet", "⟨S²⟩_in_ωB97M-V": 0.752}], "run_times": ["search over shapes, conformers and spins, with the learned potential OrbMol-v2, 2 runs (28 to 29 atoms): 228 to 324 s each on 4 vCPUs (AMD EPYC).", "PBE0-D3(BJ) relaxations and vibrations, in the DFT code, 2 runs (28 to 29 atoms): 367 to 396 s each on 16 vCPUs (AMD EPYC).", "single points in four functionals, with PBE0's charges and bond orders, in the DFT code, 2 runs (28 to 29 atoms): 201 to 234 s each on 16 vCPUs (AMD EPYC).", "PBE0-D3(BJ) relaxations and vibrations, in the DFT code (1 atoms): 5 s on 4 vCPUs (Intel Xeon).", "single points in four functionals, with PBE0's charges and bond orders, in the DFT code (1 atoms): 7 s on 4 vCPUs (Intel Xeon).", "PBE0 single points without and with spin–orbit coupling, in the DFT code, 2 runs (28 to 29 atoms): 52 to 122 s each on 8 vCPUs (AMD EPYC).", "CCSD(T) in a triple-zeta basis, and MP2 in a quadruple-zeta one, in the DFT code, 2 runs (28 to 29 atoms): 68 to 174 s each on one H100.", "PBE0 single points without and with spin–orbit coupling, in the DFT code (2 atoms): 3 s on 4 vCPUs (AMD EPYC).", "CCSD(T) in a triple-zeta basis, and MP2 in a quadruple-zeta one, in the DFT code (1 atoms): 4 s on 4 vCPUs (AMD EPYC).", "PBE0-D3(BJ) single points of the two unrelaxed fragments, in the DFT code (28 atoms): 51 s on 8 vCPUs (AMD EPYC)."]}